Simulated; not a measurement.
{"formula": "Y3C4", "space_group": "P4/mnc", "property": "vacancy", "of": {"defect": "C vacancy", "site": ["C", "8h", 0.1058, 0.6954, 0], "charge": 0}, "method": {"name": "r²SCAN supercell, relaxed in a fixed cell", "program": "dft", "known_error": "In 25 pure metals the vacancy's energy was 0.3 eV from the measured one on average and up to 1.1 eV off; no alloy or metallic compound was checked, and of magnetic compounds only two oxides, whose O vacancies were 0.3 and 0.9 eV too high."}, "notes": ["It is in a supercell of 70 atoms that repeats every 8.1 Å.", "Its cell was run without spin, so no moment was looked for.", "In the compound the chemical potential of C is at most its element's, and wherever it is lower, the vacancy costs less by as much.", "An element's sites are numbered in the order in which the structure lists them."], "values": {"formation_energy_with_its_atom_put_in_its_element_eV": 0.86, "the_same_with_no_atom_moved_eV": 1.53, "element_as": "graphite (space group P6_3/mmc)", "change_of_net_moment_muB": null}, "structure": {"cell": {"a": 8.118, "c": 16.002}, "sites": [["Y", "2a", 0, 0, 0], ["Y", "4e", 0, 0, 0.3127], ["Y", "8h", 0.202, 0.4044, 0], ["Y", "16i", 0.0998, 0.7117, 0.1466], ["C", "4e", 0, 0, 0.1573], ["C", "4e", 0, 0, 0.4595], ["C", "8g", 0.3503, 0.8503, 0.25], ["C", "8h", 0.1058, 0.6954, 0], ["C", "16i", 0.0982, 0.3064, 0.3264]], "relaxed_in": "r²SCAN", "starting_structure": "a calculated one from the Materials Project"}, "ground_state": {"method": "r²SCAN", "program": "dft", "energy_above_hull_meV_per_atom": 0, "magnetic_order": "none"}, "notes_on_the_results": {"notes": ["Of the sites that DFT relaxed, the cheapest is C4.", "Relaxing moves the nearest atoms: 6 Y by 0.07 to 0.18 Å outwards.", "A learned potential (PET-OMat) gave DFT its first guesses, and found no other low minimum by pushing the atoms around this vacancy. Also relaxed: C2, 0.02 eV higher (its largest move is C's 0.40 Å and its shortest new contact is C–Y at 3.16 Å); C1, 0.14 eV higher (its largest move is Y's 0.14 Å); C5, 0.40 eV higher (its largest move is C's 0.82 Å and its shortest new contact is C–Y at 2.65 Å); C3 from its first guess, 0.40 eV higher; C3 from the undistorted crystal, 2.19 eV higher. Part of that comparison is only on the relaxation's coarser k-points."]}, "run_times": {"this_property": ["The learned potential PET-OMat, relaxations of a supercell with a vacancy (69 atoms, 5 defect positions): 85 s on 16 vCPUs (AMD EPYC).", "r²SCAN relaxation in a fixed cell, 9 runs (16 k-points): from 33 s (69 atoms, 6 steps) to 99 s (69 atoms, 9 steps) on 16 vCPUs (AMD EPYC), summing to 8.6 min.", "r²SCAN single point, 10 runs: from 15 s (70 atoms, 16 k-points) to 2.4 min (69 atoms, 150 k-points) on 16 vCPUs (AMD EPYC), summing to 9.6 min.", "Together these used 5.2 vCPU-hours.", "Its runs, timed or not, include those on the perfect crystal, but not any shared ones behind its element's energy."]}}